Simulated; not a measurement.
{"formula": "MgScCrS4", "space_group": "Imma", "property": "Bader charges", "method": {"name": "r²SCAN, with Bader's analysis of the density", "program": "our DFT code", "known_error": "In our tests on over 100 crystals, our DFT code's and VASP's mean charges of an element differed by 0.01 e in the median, and by about 0.3 e at most, in perchlorates, where our DFT code's match a calculation with all the electrons."}, "notes": ["Sites are numbered by element in the order of the structure's list, and are given only where an element's atoms differ by 0.05 e or more.", "A Bader charge is not an oxidation state: in a salt it's usually smaller, and in an alloy it also counts how the atoms share the space.", "Our own script averages the atoms' charges, and gives any maximum of the density on a bond between two like atoms of a non-metal or metalloid to those atoms.", "The remaining notes are on the crystal's structure and ground state.", "r²SCAN can choose the wrong magnetic order, or give one to a crystal that really has none."], "caution": "The crystal's structure or ground state is in some doubt; see the notes after the results.", "values": {"mean_charges_e": {"Mg": 1.68, "Sc": 1.89, "Cr": 1.45, "S": -1.26}, "charges_of_unlike_sites_e": {"S1": -1.22, "S2": -1.29}, "mean_basin_volumes_Å3": {"Mg": 6.5, "Sc": 9.9, "Cr": 10.0, "S": 28.8}}, "structure": {"cell": {"a": 7.35, "b": 7.394, "c": 10.421}, "sites": [["Mg", "4e", 0, 0.25, 0.6237], ["Sc", "4a", 0, 0, 0], ["Cr", "4c", 0.25, 0.25, 0.25], ["S", "8h", 0, 0.0287, 0.247], ["S", "8i", 0.2386, 0.25, 0.0162]], "relaxed_in": "r²SCAN", "starting_structure": "a calculated one from the Materials Project"}, "ground_state": {"method": "r²SCAN", "program": "our DFT code", "energy_above_hull_meV_per_atom": 27, "magnetic_order": "antiferromagnetic"}, "notes_on_the_results": {"notes": ["The remaining notes are on the crystal's structure and ground state.", "Without a U, the gap in r²SCAN of a compound with moments on an open d shell can be several times too narrow."]}, "run_times": {"this_property": ["Our DFT code, r²SCAN single point with Bader charges (28 atoms, 64 k-points, spin-polarised): 26 s on 16 vCPUs (AMD EPYC)."]}}